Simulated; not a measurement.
{"property": "XPS core-level shifts at a defect", "host": "wurtzite GaN", "formula": "GaN", "space_group": "P6_3mc", "defect": "B on a site of Ga next to an interstitial Be", "symbol": "B_Ga–Be_i(0)", "charge": 0, "series": ["Core-level shifts of Be in wurtzite GaN", "Core-level shifts of B in wurtzite GaN", "Core-level shifts of the host's atoms around a guest on a site of Ga next to an interstitial Be in wurtzite GaN"], "method": "Every value is calculated by DFT, and not measured, in the plane-wave PAW program VASP 6.6.1. The cell has 156 sites, on a lattice from r²SCAN in our DFT code, with one mean-value k-point, a cutoff of 410 eV, a finer grid for the density than usual and the PAW files B_GW, Be_GW, Ga_d_GW and N. The start is the lowest state of this charge in an earlier search of many sites, shapes and spins, in r²SCAN and HSE06. Its relaxation is in the meta-GGA r²SCAN, as a closed shell. That state's bonds, charges and core levels are used to choose at most three atoms, within 5.5 Å of the defect. On that structure, r²SCAN, the screened hybrid HSE06 and the GGA PBEsol give each one's binding energy as the difference of two total energies (ΔSCF), without and with a whole core hole. Its electron leaves the cell, the valence electrons relax, and the atoms and the other core electrons are held. The hole has no spin, and there is no spin–orbit coupling. Such an energy holds a constant of the PAW file, so only its shift is given, from a reference in the same supercell. Our own code aligns each cell with the perfect one by its far atoms' core levels, and takes out the potential of a charged defect's images, as Kumagai and Oba's point charges (Phys. Rev. B 89, 195205) in the crystal's calculated static permittivity. Bader charges are from critic2, with the smooth valence density summed in the whole density's basins, so they can differ from all-electron ones. The warm-ups start from neutral atoms' density, which in a charged cell draws a harmless warning from VASP's mixer (BRMIX).", "definitions": "A positive shift is to a higher binding energy. It's that between two peaks of one sample, with one Fermi level, in the limit of few defects. A defect that moves the Fermi level also moves all the peaks together, which isn't counted. A charged defect's own potential is counted, with no screening by free carriers or by a nearby defect of the other sign. The initial-state part is from the Kohn–Sham core level in the ground state, and the screening part is the rest, which is negative where the electrons screen the hole better than at the reference. The final state is the one that an SCF with a closed shell reached, and there are no satellites, widths or intensities. Few atoms lie beside a dilute defect, so a shift doesn't show that its peak could be seen. A small v is a vacancy.", "lab_check": "This method missed its lab check, whose mark was a mean miss of 25%. On 36 shifts of a host's atom with one or two known bonds changed, r²SCAN's mean miss was 0.63 eV, or 56% of the measured shifts' mean size (59% in HSE06 and 52% in PBEsol). Of the 34 that were measured at 0.3 eV or more, it gave 33 the right sign and 1 almost no shift, but it gave the smaller shift of Si–H in silicon the wrong sign. All are lines of O, C, Si, Ge or As, so no metal's line was checked, and none was measured at a lone defect in a bulk crystal. They are of the same bond at a surface, at an interface or in a film, where its strain, screening and charge differ. Our shift was too large in 13 of the 14 where our defect was charged (mostly O–H), and too small in 15 of the 22 where it was neutral. On 6 shifts between two forms of a guest, mostly in heavily doped or implanted samples, r²SCAN's mean miss was 2.55 eV (89%), with every sign right. Most of that miss is from two shifts in SiO₂ between forms of opposite charge, which it made about 2.5 times too large.", "known_error": "In our tests in r²SCAN, a cell about twice as large moved 35 shifts at 16 charged defects by a mean 0.02 eV (1.5% of their mean size) and at most 0.08, and 12 shifts at 6 neutral ones by a mean 0.04 eV (6%) and at most 0.15, at a deep defect in silicon. A cutoff of 600 eV with harder PAW files for the light elements moved 20 shifts by a mean 0.01 eV (0.7%). Like atoms' core levels in the perfect cells differ by up to 0.04 eV, and mostly by under 0.01, so a shift of under 0.1 eV means little. Searching 61 defects again, with three times the random moves, found a lower state at 7 of their 183 stable charges (4%).", "notes": ["For Be 1s, r²SCAN's initial-state shifts are rough, and so are its screening parts. The whole shifts aren't affected.", "In our test on one pair of gas molecules, the frozen core of this PAW file for B made the B 1s shift 7% larger than all-electron ΔSCF's in PySCF."], "lines": [{"line": "Be 1s", "atom": "Be1", "which": "the defect's own Be", "neighbours_in_r²SCAN": "2 N at 1.64 to 1.66 Å, 1 B at 2.00 Å and 1 Ga at 2.09 Å", "Bader_charge_in_r²SCAN_e": 1.6, "against": "the line of Be_Ga(-1) in the same crystal", "shift_eV": {"r²SCAN": -0.16, "HSE06": -0.16, "PBEsol": 0.0}, "agreement_between_methods": "The three methods don't settle the sign, as at least one is within 0.1 eV of zero. They span 0.16 eV, or 150% of their mean size.", "alignment_and_images_included_in_r²SCAN_eV": 0.38, "reference_sites_in_r²SCAN": [{"neighbours": "4 N at 1.82 to 1.83 Å", "Bader_charge_e": 1.71}]}, {"line": "B 1s", "atom": "B2", "which": "the defect's own B", "neighbours_in_r²SCAN": "3 N at 1.44 to 1.52 Å and 1 Be at 2.00 Å", "Bader_charge_in_r²SCAN_e": 2.14, "against": "the line of B_Ga(0) in the same crystal", "note": "With the hole the far atoms feel only part of the charge that they do of a hole in the perfect crystal (69% in PBEsol). So some charge may have fallen towards that hole, or another final state may lie close by, and this shift is less sure.", "shift_eV": {"r²SCAN": -1.11, "HSE06": -1.07, "PBEsol": -1.14}, "agreement_between_methods": "The three methods agree on the sign. They span 0.07 eV, or 6% of their mean size.", "parts_in_r²SCAN_eV": {"initial_state": -0.91, "screening": -0.2}, "alignment_and_images_included_in_r²SCAN_eV": 0.05, "reference_sites_in_r²SCAN": [{"neighbours": "4 N at 1.66 to 1.68 Å", "Bader_charge_e": 2.17}]}, {"line": "N 1s", "atom": "N3", "which": "the N whose bonds the defect changes most, or one of several such, which is on or near a site of its own, 1.4 Å from the nearest part of the defect", "neighbours_in_r²SCAN": "1 B at 1.44 Å, 1 Be at 1.64 Å and 2 Ga at 1.97 Å", "Bader_charge_in_r²SCAN_e": -2.08, "against": "the line of N in the perfect crystal", "shift_eV": {"r²SCAN": -0.06, "HSE06": -0.08, "PBEsol": -0.06}, "agreement_between_methods": "The three methods agree that it's within 0.1 eV of zero. They span 0.02 eV.", "parts_in_r²SCAN_eV": {"screening": 0.25}, "alignment_and_images_included_in_r²SCAN_eV": -0.01, "reference_sites_in_r²SCAN": [{"neighbours": "4 Ga at 1.95 Å", "Bader_charge_e": -1.61}]}], "structure_in_r²SCAN": {"shape": "One Be lies between the sites, with 2 N at 1.64 to 1.66 Å, 1 B at 2.00 Å and 1 Ga at 2.09 Å. One B lies 0.88 Å from a 4-fold site of Ga, with 3 N at 1.44 to 1.52 Å and 1 Be at 2.00 Å. Those two atoms are 2.00 Å apart. Of the host's other atoms, these have drawn apart: Ga–N from 1.95 to 2.97 Å.", "largest_force_eV_per_Å": 0.02, "triplet_above_the_closed_shell_at_this_structure_and_k_point_eV": 1.54, "nearest_and_most_shifted_atoms": {"columns": "atom, x, y and z (Å from the defect's middle), Bader charge (e), and initial-state shift (eV; B 1s, Be 1s, Ga 2p and N 1s) from its own site in the perfect crystal, or for one of the defect's own atoms from its reference", "rows": ["Be1 -0.759 0.443 0.475 +1.60 +0.31", "B2 0.759 -0.443 -0.475 +2.14 -0.91", "N3 0.596 -0.347 0.948 -2.08 -0.31", "N4 0.184 -1.712 -1.083 -1.82 +0.34", "N5 1.573 0.688 -1.085 -1.82 +0.34", "N6 -1.581 0.916 -0.882 -1.81 -0.11", "Ga7 -1.704 0.988 2.263 +0.53 -0.51", "Ga8 1.692 -2.828 -0.397 +1.61 +0.17", "Ga9 3.294 -0.056 -0.400 +1.61 +0.16", "Ga10 -1.645 2.801 -0.352 +1.60 -0.05", "Ga11 -3.245 0.027 -0.351 +1.60 -0.05", "N12 -1.687 2.905 1.586 -1.61 -0.47", "N13 -3.355 0.016 1.588 -1.61 -0.45", "Ga14 1.645 0.872 2.086 +1.61 +0.19", "Ga15 0.064 -1.864 2.090 +1.61 +0.20", "N16 3.256 -1.883 -1.048 -1.62 -0.02", "Ga17 -1.527 -2.670 -0.424 +1.61 +0.36", "Ga18 1.551 2.650 -0.432 +1.61 +0.36"]}, "references": {"B_Ga(0)": "One B lies on a 4-fold site of Ga, with 4 N at 1.66 to 1.68 Å.", "Be_Ga(-1)": "One Be lies on a 4-fold site of Ga, with 4 N at 1.82 to 1.83 Å."}, "primitive_cell_Å": ["3.1839 0.0000 0.0000", "-1.5920 2.7574 0.0000", "0.0000 0.0000 5.1846"], "supercell_matrix": [[3, -1, 1], [-2, -3, 2], [1, -2, -2]], "nearest_image_Å": 12.6}, "run_times": ["r²SCAN relaxation in VASP, with core levels and a triplet's single point, 3 runs (156 to 157 atoms): 773 to 1,546 s each on 16 vCPUs (AMD EPYC).", "r²SCAN relaxation of the perfect cell in VASP, with core levels (156 atoms): 701 s on 16 vCPUs (AMD EPYC).", "r²SCAN single point in VASP, and its Bader charges in critic2, 4 runs (156 to 157 atoms): 518 to 605 s each on 16 vCPUs (AMD EPYC).", "r²SCAN single points without a core hole and with each, in VASP, from a semilocal warm-up, 4 runs (156 to 157 atoms): 855 to 1,378 s each on 16 vCPUs (AMD EPYC, Intel Xeon).", "HSE06 single point without a core hole, in VASP, from a semilocal warm-up, 4 runs (156 to 157 atoms): 1,842 to 3,015 s each on 16 vCPUs (AMD EPYC, Intel Xeon).", "HSE06 single point with a core hole, in VASP, from a semilocal warm-up, 6 runs (156 to 157 atoms): 1,786 to 4,526 s each on 16 vCPUs (AMD EPYC, Intel Xeon).", "PBEsol single points without a core hole and with each, in VASP, from a semilocal warm-up, 4 runs (156 to 157 atoms): 486 to 730 s each on 16 vCPUs (AMD EPYC).", "PBEsol single point without a core hole, in VASP, from a semilocal warm-up (156 atoms): 181 s on 16 vCPUs (Intel Xeon)."]}